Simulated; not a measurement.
{"formula": "Li4Be3(AsO4)3Cl", "space_group": "P-43n", "property": "refractive index and optical absorption", "method": {"name": "r²SCAN by independent particles, moved to HSE06's gap, without excitons, local fields, phonons or spin–orbit coupling", "program": "dft", "known_error": "In our tests on 54 crystals with direct gaps over 1.2 eV, it missed the refractive index measured below the gap by 3% on average, while Abbe numbers were about a quarter too high, and absorption near the edge was often only half the measured."}, "notes": ["The onsets share the error of HSE06's gap. In our tests on 19 crystals other than halides to which it gave over 6 eV, HSE06 missed the measured gap, mostly an edge of absorption, by 0.65 eV on average, and was usually too narrow.", "The remaining notes are on the crystal's structure and ground state.", "The gap in r²SCAN is typically 20 to 30% too narrow, by our tests."], "values": {"refractive_index_at_long_wavelengths": 1.62, "electronic_permittivity": 2.62, "refractive_index_at_589_nm": 1.63, "abbe_number": 61, "onset_of_direct_absorption_at_1_per_μm_eV": 6.63, "onset_above_band_gap_eV": 0.02, "onset_of_direct_absorption_at_10_per_μm_eV": 7.4, "direct_absorption_at_589_nm_per_μm": 0, "efficiency_of_an_ideal_solar_cell_0.5_μm_thick_by_direct_absorption_percent": 0.0}, "structure": {"cell": {"a": 8.226}, "sites": [["Li", "8e", 0.171, 0.171, 0.171], ["Be", "6c", 0.25, 0.5, 0], ["As", "6d", 0.25, 0, 0.5], ["O", "24i", 0.0948, 0.3588, 0.6356], ["Cl", "2a", 0, 0, 0]], "relaxed_in": "r²SCAN", "starting_structure": "a measured one from the Crystallography Open Database"}, "ground_state": {"method": "r²SCAN", "program": "dft", "energy_above_hull_meV_per_atom": 0, "magnetic_order": "none"}, "notes_on_the_results": {"notes": ["Every transition is moved up by 1.07 eV, which makes the least direct gap 6.60 eV, as in HSE06. That is also its band gap.", "The transition across r²SCAN's least direct gap, at Γ, is allowed: its Kane energy 2|p|²/m is 2.48 eV, as a mean over polarisations. That is summed over the 3 transitions within about 0.03 eV of the lowest.", "Up to 14 eV, the mean ε₂, smoothed, has 6 peaks, of which the lowest in energy and the most prominent are 2.1 at 8.4 eV, 1.9 at 9.9 eV, 3.9 at 12.1 eV and 3.9 at 12.6 eV."]}, "run_times": {"this_property": ["HSE06 single point with band energies (46 atoms, 3×3×3 k-mesh, bands at 3 k-points): 71 s on 16 vCPUs (AMD EPYC).", "r²SCAN single point with independent-particle optics, 2 runs (46 atoms, 32 k-points): 41 s (1 k-point for the optics, 88 empty bands) and 14 min (133 empty bands) on 4 vCPUs (AMD EPYC).", "Together these used 78 vCPU-minutes."]}}